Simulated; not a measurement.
{"formula": "C4H10Cl2N2NiO2", "space_group": "P2_1/c", "property": "Bader charges", "method": {"name": "r²SCAN+rVV10, with Bader's analysis of the density", "program": "our DFT code", "known_error": "In our tests on over 100 crystals, our DFT code's and VASP's mean charges of an element differed by 0.01 e in the median, and by about 0.3 e at most, in perchlorates, where our DFT code's match a calculation with all the electrons."}, "notes": ["Sites are numbered by element in the order of the structure's list, and are given only where an element's atoms differ by 0.05 e or more.", "A Bader charge is not an oxidation state: in a salt it's usually smaller, and in an alloy it also counts how the atoms share the space.", "Our own script averages the atoms' charges, and gives any maximum of the density on a bond between two like atoms of a non-metal or metalloid to those atoms.", "The remaining notes are on the crystal's structure and ground state.", "Without a U, the gap in r²SCAN+rVV10 of a compound with moments on an open d shell can be several times too narrow.", "r²SCAN+rVV10 can choose the wrong magnetic order, or give one to a crystal that really has none."], "caution": "The crystal's structure or ground state is in some doubt; see the notes after the results.", "structure": {"cell": {"a": 7.498, "b": 7.75, "c": 8.033, "beta": 97.12}, "sites": [["N", "4e", 0.2172, 0.1506, 0.0754], ["H", "4e", 0.0401, 0.5953, 0.8214], ["H", "4e", 0.0755, 0.574, 0.194], ["H", "4e", 0.4089, -0.0058, 0.6354], ["H", "4e", 0.4224, 0.6548, 0.8055], ["H", "4e", 0.4209, 0.0947, 0.8344], ["Ni", "2a", 0, 0, 0], ["C", "4e", 0.316, 0.2455, 0.6328], ["C", "4e", 0.4394, 0.115, 0.7033], ["O", "4e", 0.045, 0.0285, 0.7557], ["Cl", "4e", 0.1863, 0.7465, 0.0158]], "relaxed_in": "r²SCAN+rVV10", "starting_structure": "a measured one from the Crystallography Open Database"}, "values": {"mean_charges_e": {"N": -1.37, "H": 0.32, "Ni": 1.33, "C": 0.52, "O": -1.22, "Cl": -0.7}, "charges_of_unlike_sites_e": {"H1": 0.61, "H2": 0.61, "H3": 0.11, "H4": 0.13, "H5": 0.12, "C1": 0.99, "C2": 0.05}, "mean_basin_volumes_Å3": {"N": 18.9, "H": 4.5, "Ni": 9.1, "C": 10.4, "O": 16.4, "Cl": 30.8}}, "ground_state": {"method": "r²SCAN+rVV10", "program": "our DFT code", "energy_above_hull_meV_per_atom": 186, "magnetic_order": "ferromagnetic", "kind_of_order_is_decided_in_this_method": false}, "notes_on_the_results": {"notes": ["The remaining notes are on the crystal's structure and ground state.", "The magnetic order is undecided, since the lowest states are too close to rank with confidence.", "The gap depends on the order: in r²SCAN+rVV10 and on the same k-points, another state, with opposed spins and no net moment, has a gap that is 0.05 eV wider."]}, "run_times": {"this_property": ["Our DFT code, r²SCAN+rVV10 single point with Bader charges (42 atoms, 90 k-points, spin-polarised): 90 s on 16 vCPUs (Intel Xeon)."]}}